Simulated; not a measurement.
{"formula": "NaLuS2", "space_group": "R-3m", "property": "self-trapping of a carrier as a small polaron", "of": {"carrier": "hole"}, "method": {"name": "r²SCAN supercell at one k-point, searched from several distortions in PBEsol, with the carrier's self-interaction avoided by taking its energy from an orbital of the distorted, neutral cell and its forces from a run with a twentieth of it, and corrected for the cell's size", "program": "VASP 6.6.1, with our DFT code for the permittivities, and pydefect 0.10.1 for the correction", "known_error": "In 34 cases in oxides and halides, of which only three were free holes, it agreed with measurement on whether a carrier traps itself."}, "notes": ["A starting distortion around a single atom was calculated for S, and for no other element.", "The remaining notes are on the crystal's structure and ground state.", "The gap in r²SCAN is typically 20 to 30% too narrow, by our tests."], "structure": {"cell": {"a": 3.886, "c": 19.825}, "sites": [["Na", "3a", 0, 0, 0], ["Lu", "3b", 0, 0, 0.5], ["S", "6c", 0, 0, 0.2414]], "relaxed_in": "r²SCAN", "starting_structure": "a measured one from the Crystallography Open Database"}, "values": {"trapping_energy_eV": 0.0}, "ground_state": {"method": "r²SCAN", "program": "our DFT code", "energy_above_hull_meV_per_atom": 0, "magnetic_order": "none"}, "notes_on_the_results": {"notes": ["The supercell has 48 atoms, and its images lie 10.4 Å apart. In that cell, at one mean-value k-point, away from Γ, VASP relaxed three starting distortions with PBEsol, and then with r²SCAN the lowest that stayed localised and the likeliest that didn't. In r²SCAN, at that k-point, the undistorted cell's highest filled orbital is 88% on S and 12% on Lu, counting only what lies within spheres about the atoms.", "No self-trapped hole was found. Held on a pair of S that were 3.73 Å apart, it costs 0.28 eV more than a free hole at the valence-band top, and is on the verge of spreading out. So the trapping energy is given as 0. A large polaron, wider than the cell, isn't ruled out."]}, "run_times": {"this_property": ["Our DFT code, r²SCAN single point (4 atoms, 108 k-points): 4 s on 4 vCPUs (Intel Xeon).", "Our DFT code, r²SCAN DFPT Γ-point phonons, permittivity and Born charges with their ground state (4 atoms, 108 k-points, further k-points of its own for the field's response): 42 s on 4 vCPUs (Intel Xeon).", "pydefect, finite-size charge corrections, 5 runs: 2 to 4 s each on 4 vCPUs, summing to 12 s."]}}